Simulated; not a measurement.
{"subject": "Segregation of S in place of Rh to the Σ3 (111)[1-10] symmetric tilt boundary of RhAl (CsCl type)", "series": ["Guests in place of Rh at the Σ3 (111)[1-10] symmetric tilt boundary of RhAl (CsCl type), in which the guest changes", "S in place of Rh at the grain boundaries of RhAl (CsCl type), in which the boundary changes"], "method": "Plane-wave PAW r²SCAN, at a cutoff of 450 eV, with no spin–orbit coupling, zero-point energy or entropy. The periodic cell has 112 sites and one guest for every 0.61 nm² of the boundary, 8.4 Å from its images. Its size is fixed, and its second boundary, whose atoms are held, is 12.4 Å away. The learned potential PET-MAD proposed forms at the boundary from 20 starts. r²SCAN relaxed 2 of those forms, mostly the likeliest to be lowest. The perfect crystal, in a cell of 128 sites, was searched likewise. Throughout, the perfect crystal included, the guest replaces one Rh atom. It may prefer another sort of site, which isn't compared here. A guest beside a vacancy wasn't tried, and a large one may lie lower there. Relaxations ran to 0.015 eV/Å, looser than the program's default, on 6 k-points with a Gaussian smearing of 0.25 eV. Each energy is a single point on 39 k-points, at a smearing of 0.15 eV, with a search for lower electronic states, extrapolated to no smearing. In those the program solves a few k-points and interpolates to the rest, which isn't its default, and the search's trials take a coarser mesh. The other cells' meshes are about as dense. The other methods are such single points on r²SCAN's lowest structures, scaled to their own volume of RhAl: PBEsol (360 eV, lengths × 0.9977) and RPBE (360 eV, lengths × 1.0142). Neighbours are an element's atoms up to 1.25 times as far as its nearest. A Bader charge is left out where the program warned that the basins are ill-defined. A segregation energy is a form's energy less that of the guest's lowest form in the perfect crystal, so a negative one means that the boundary binds it. The perfect crystal's lowest form was also relaxed in r²SCAN in a cell of 432 sites. That changes its lowest energy by -0.16 eV in r²SCAN, and the segregation energies count from there. PBEsol and RPBE take r²SCAN's change. Whether the guest would dissolve or precipitate isn't tested.", "known_errors": "In our tests on 6 cases in conducting compounds, twice the area moved the lowest segregation energy by 0.03 eV on average (3% of the mean size, and at most 0.05 eV), and the change in the work of separation by 0.02 eV on average (2% of the mean size, and at most 0.03 eV). Harder searches on other potentials found a form over 0.05 eV lower, in the bulk or at the boundary, in 1 of 20 random cases, and on the faces in 1 of 20. The wider cells were of NiAl, RuAl and TiN, the searches were in those, ZrN and TaN, and neither had a silicide or an antisite. ", "lab_check": "Too few measurements could be compared to pass or fail our segregation energies in conducting compounds. Against the only one, a loosely measured free energy in NiAl, r²SCAN bound the guest too strongly, by 438% of the measured size.", "clean_boundary": {"method": "r²SCAN", "crystal": "CsCl type", "sigma": 3, "disorientation_deg": 60.0, "energy_J_m2": 1.667, "excess_volume_A": 0.4, "work_of_separation_J_m2": 3.26, "roomiest_hole_radius_A": 2.08, "roomiest_hole_radius_in_the_bulk_A": 1.67, "repeat_in_coincidence_cells": 1, "found_by": "A search of 989 trials on interatomic potentials, ranked by the learned PET-MAD, varied the grains' slide, the boundary's number of atoms and its repeat, at the crystal's composition. r²SCAN relaxed the lowest candidates, and this is the lowest of those that ended soundly, or the simplest that ties with it."}, "in_the_perfect_crystal": [{"form": "in place of Rh", "r²SCAN": {"site_without_the_guest": {"neighbours": "8 Al at a mean 2.58 Å and 6 Rh at a mean 2.98 Å", "Voronoi_volume_A3": 13.2}, "guest_off_that_site_A": 0.44, "guest_to_neighbours_A": {"Al": [2.41, 2.41, 2.43, 2.44, 2.81, 2.81, 2.83, 2.84], "Rh": [2.55, 3.05, 3.07, 3.08, 3.11]}, "guest_Voronoi_volume_A3": 13.4, "largest_move_of_the_host_A": 0.08, "guest_Bader_charge_e": -1.59}}], "at_the_boundary": [{"form": "in place of Rh, 0.6 Å from the plane (the tightest site)", "such_places_per_nm2": 13.02, "r²SCAN": {"site_without_the_guest": {"neighbours": "7 Al at a mean 2.54 Å and 6 Rh at a mean 3.05 Å", "Voronoi_volume_A3": 14.4}, "guest_off_that_site_A": 1.37, "guest_to_neighbours_A": {"Rh": [2.36, 2.59, 2.61, 2.62], "Al": [2.56, 2.56, 2.58, 3.08, 3.08, 3.09]}, "guest_Voronoi_volume_A3": 14.9, "largest_move_of_the_host_A": 0.13, "segregation_energy_eV": -1.71}}, {"form": "in place of Rh, on the plane (the roomiest site)", "such_places_per_nm2": 6.51, "r²SCAN": {"site_without_the_guest": {"neighbours": "8 Al at a mean 2.72 Å and 6 Rh at a mean 3.11 Å", "Voronoi_volume_A3": 16.2}, "guest_off_that_site_A": 1.14, "guest_to_neighbours_A": {"Rh": [2.37, 2.37], "Al": [2.53, 2.53, 2.54, 2.54, 3.01, 3.02]}, "guest_Voronoi_volume_A3": 16.5, "largest_move_of_the_host_A": 0.12, "segregation_energy_eV": -1.51}}], "lowest_form": {"segregation_energy_eV": {"r²SCAN": -1.71, "PBEsol": -1.6, "RPBE": -1.39}, "agreement": "The methods agree on the sign. In r²SCAN, PBEsol and RPBE the boundary binds the guest. They span 0.32 eV, or 19% of the largest."}, "cohesion": {"method": "The cell is parted at a weak cut, though not the weakest, by 13 Å of vacuum, with a dipole correction, and relaxed. The change in the work of separation is the guest's energy on the faces less that in its lowest form at the boundary (Rice and Wang's measure), so a positive one strengthens it and a negative one embrittles it. This is ideal brittle parting, with no plasticity, and it matters only as far as the guest gathers there. r²SCAN relaxed 4 of the potential's forms on the faces.", "lab_check": "Too few measurements could be compared to pass or fail our changes to cohesion in conducting compounds. r²SCAN had the right sign for 0 of 2 guests that mechanical tests find to strengthen NiAl's boundaries, or for 2 of 2 with the guest left where the cut finds it. No other compound was checked.", "doubts": ["Some of these results are doubtful; see the notes after them."], "with_the_guest_in_its_lowest_form_on_or_just_under_either_face": {"form": "0.8 Å beyond the outermost plane of a face that ends in Al, with one Rh site left empty 1.7 Å away", "r²SCAN": {"site_without_the_guest": {"neighbours": "7 Al at a mean 2.54 Å and 3 Rh at a mean 2.97 Å"}, "guest_off_that_site_A": 1.67, "guest_to_neighbours_A": {"Al": [2.48, 2.48, 2.48]}, "largest_move_of_the_host_A": 0.12, "guest_Bader_charge_e": -1.57, "change_in_work_function_eV": 0.13, "segregation_energy_eV": -4.82}, "change_in_work_of_separation_eV_per_guest": {"r²SCAN": -3.11, "PBEsol": -2.61, "RPBE": -2.82}, "at_this_coverage": {"r²SCAN": {"J_m2": -0.81, "percent_of_the_clean_work": -24.9}}, "agreement": "The methods agree on the sign. In r²SCAN, PBEsol and RPBE it lowers the work of this parting, which may not be the easiest. They span 0.50 eV, or 16% of the largest."}, "with_the_guest_left_where_that_cut_finds_it": "the same form", "notes_on_the_results": {"doubts": ["A form on the faces that relaxed about 0.7 eV lower isn't counted, since in it the guest and another defect lie apart.", "So its faces are metastable, and the value of a guest that disturbs them is unsure by up to about 0.3 eV."]}}, "structure": {"about": "The lowest form at the boundary, relaxed in r²SCAN, in Å, from the guest outwards. The boundary is normal to z.", "cell": [[8.425, 0.0, 0.0], [4.212, 7.296, 0.0], [0.0, 0.0, 24.867]], "atoms": "S 0.00 0.00 0.00; Rh 0.00 0.01 2.36; Al 2.13 -1.22 -0.72; Al -2.14 -1.22 -0.72; Al 0.00 2.48 -0.72; Rh 0.00 -2.52 0.62; Rh 2.19 1.28 0.62; Rh -2.19 1.28 0.62; Al 2.17 -1.25 1.79; Al -2.18 -1.25 1.79; Al 0.00 2.52 1.79; Al 0.00 -2.40 -2.20; Al 2.09 1.22 -2.20; Al -2.09 1.22 -2.20; Al 0.00 0.01 -3.83; Rh 2.11 -1.21 -3.14; Rh -2.12 -1.21 -3.14; Rh 0.00 2.45 -3.14; Al 0.00 -2.42 3.30; Al 2.10 1.23 3.30; Al -2.11 1.23 3.30; Rh 2.10 -3.64 -1.39; Rh -2.10 -3.64 -1.39; Rh 4.21 0.02 -1.39; Rh 2.09 -1.20 4.25; Rh -2.10 -1.20 4.25; Rh -4.21 -2.42 0.55; Rh 0.00 2.43 4.25; Rh 2.11 -3.63 2.53; Rh -2.11 -3.63 2.53; Rh 4.21 0.01 2.53; Al 4.21 2.45 -0.66; Al 0.00 0.01 5.06; Al 4.21 2.44 1.80; Al -4.21 -2.42 -2.22; Rh 0.00 -2.41 -4.81; Rh 2.10 1.23 -4.81; Rh -2.10 1.23 -4.81; Al 2.11 -3.63 -3.95; Al -2.11 -3.63 -3.94; Al 4.21 0.01 -3.94; Rh 4.21 2.45 -3.13; Al -4.22 -2.42 3.32; Al 2.10 -1.20 -5.67; Al -2.11 -1.20 -5.67; Al 0.00 2.45 -5.67; Rh 0.00 -2.41 5.93; Rh 2.10 1.23 5.93; Rh -2.11 1.23 5.93; Rh 4.21 2.44 4.26; Rh 0.00 0.02 -6.51; Al 2.10 -3.64 5.06; Al -2.11 -3.64 5.06; Al 4.21 0.01 5.06; Rh -4.22 -2.42 -4.85; Al 2.10 -1.20 6.79; Al -2.11 -1.20 6.79; Al 0.00 2.45 6.79; Al 4.21 2.45 -5.66; Rh 0.00 0.02 7.65; Rh -4.22 -2.42 5.94; Rh 2.10 -3.64 -6.53; Rh -2.10 -3.64 -6.53; Rh 4.21 0.02 -6.53; Al 0.00 -2.41 -7.40; Al 2.10 1.23 -7.40; Al -2.11 1.23 -7.40; Al 4.21 2.45 6.79; Rh 2.10 -1.20 -8.20; Rh -2.11 -1.20 -8.20; Rh 0.00 2.45 -8.20; Rh 2.10 -3.63 7.65; Rh -2.11 -3.63 7.65; Rh 4.21 0.02 7.65; Al -4.22 -2.42 -7.41; Al 0.00 -2.42 8.52; Al 2.10 1.23 8.52; Al -2.11 1.23 8.52; Al 0.00 0.02 -9.16; Rh 4.21 2.45 -8.20; Rh 2.10 -1.20 9.32; Rh -2.11 -1.20 9.32; Rh 0.00 2.45 9.32; Al -4.22 -2.42 8.53; Al 2.10 -3.63 -9.17; Al -2.11 -3.63 -9.17; Al 4.21 0.02 -9.17; Rh 0.00 -2.41 -9.94; Rh 2.10 1.23 -9.94; Rh -2.11 1.23 -9.94; Al 0.00 0.02 10.29; Rh 4.21 2.45 9.32; Al 2.10 -1.20 -10.65; Al -2.11 -1.20 -10.65; Al 0.00 2.45 -10.65; Rh -4.21 -2.41 -9.94; Al 2.10 -3.63 10.29; Al -2.11 -3.63 10.29; Al 4.21 0.02 10.29; Rh 0.00 -2.41 11.06; Rh 2.10 1.23 11.06; Rh -2.11 1.23 11.06; Al 4.21 2.45 -10.65; Rh 0.00 0.02 -11.87; Al 2.10 -1.20 11.77; Al -2.11 -1.20 11.77; Al 0.00 2.45 11.77; Rh -4.21 -2.41 11.06; Rh 2.10 -3.63 -11.87; Rh -2.11 -3.63 -11.87; Rh 4.21 0.02 -11.87; Al 4.21 2.45 11.77"}, "run_times": ["relaxations with the learned potential PET-MAD, which propose the guest's sites, 3 runs (112 to 128 atoms): 77 to 176 s each on 16 vCPUs (AMD EPYC).", "r²SCAN relaxation, 13 runs (112 to 128 atoms): 104 to 817 s each on 8 vCPUs (AMD EPYC, Intel Xeon).", "r²SCAN single point, with a search for lower electronic states, in the DFT code, 4 runs (128 to 432 atoms): 32 to 130 s each on one H100.", "r²SCAN single point, with a search for lower electronic states, in the DFT code, 3 runs (112 to 128 atoms): 32 to 52 s each on one H200.", "PBEsol stresses of the perfect crystal, for its lattice, in the DFT code (2 atoms): 10 s on 16 vCPUs (AMD EPYC).", "PBEsol single point, with a search for lower electronic states, in the DFT code (128 atoms): 101 s on 16 vCPUs (AMD EPYC).", "PBEsol single point, with a search for lower electronic states, in the DFT code (128 atoms): 21 s on one H100.", "RPBE stresses of the perfect crystal, for its lattice, in the DFT code (2 atoms): 8 s on 16 vCPUs (AMD EPYC).", "RPBE single point, with a search for lower electronic states, in the DFT code (128 atoms): 82 s on 16 vCPUs (AMD EPYC).", "RPBE single point, with a search for lower electronic states, in the DFT code (128 atoms): 17 s on one H200.", "r²SCAN single point, with a search for lower electronic states, in the DFT code, 3 runs (112 atoms): 767 to 786 s each on 8 vCPUs (AMD EPYC, Intel Xeon).", "PBEsol single point, with a search for lower electronic states, in the DFT code, 4 runs (112 atoms): 271 to 548 s each on 8 vCPUs (AMD EPYC, Intel Xeon).", "RPBE single point, with a search for lower electronic states, in the DFT code, 4 runs (112 atoms): 299 to 572 s each on 8 vCPUs (AMD EPYC, Intel Xeon).", "r²SCAN single point, with a search for lower electronic states, in the DFT code (128 atoms): 207 s on 16 vCPUs (AMD EPYC).", "r²SCAN relaxation (432 atoms): 20 s on one H100."]}